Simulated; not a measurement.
{"formula": "BaMnO3", "space_group": "P6_3/mmc", "property": "relaxed structure and ground state", "method": {"name": "rVV10", "program": "VASP 6.6.1", "in_general": "The crystal is relaxed with density functional theory in VASP, a plane-wave PAW code, using rVV10, a nonlocal van der Waals functional, with spin. DFT starts from a learned potential's guess (PET-MAD or PET-OMat) where that lies near the starting structure, and from the starting structure too where the guess goes far. A few collinear magnetic orders are tried wherever a moment survives, and the relaxation keeps the starting symmetry unless such an order lowers it. All this is at 0 K, for perfectly ordered crystals, without zero-point energy, spin–orbit coupling or a Hubbard U. VASP gives the energies, forces and stresses, and our own optimiser moves the atoms and the cell, with the stress corrected for the finite cutoff.", "caveats": ["This functional's exchange is a GGA's, which makes a magnetic insulator's gap far too narrow, or closes it. In our test rev-vdW-DF2 gave NiCl₂ 1.0 eV, where HSE06 gave 4.2."]}, "notes": ["This functional's exchange is a GGA's, which makes a magnetic insulator's gap far too narrow, or closes it. In our test rev-vdW-DF2 gave NiCl₂ 1.0 eV, where HSE06 gave 4.2."], "structure": {"cell": {"a": 5.74, "c": 4.826}, "sites": [["Ba", "2c", "1/3", "2/3", 0.25], ["Mn", "2a", 0, 0, 0], ["O", "6h", 0.8495, 0.699, 0.25]], "relaxed_in": "rVV10", "starting_structure": "a calculated one from the Materials Project", "before_relaxation": {"space_group": "P6_3mc", "cell": {"a": 5.721, "c": 4.882}, "sites": [["Ba", "2b", "1/3", "2/3", 0], ["Mn", "2a", 0, 0, 0.2344], ["O", "6c", 0.1477, 0.8523, 0.4842]]}}, "values": {"volume_Å3_per_atom": 13.77, "density_g_per_cm3": 5.79, "formation_energy_eV_per_atom": -2.532, "band_gap_eV": 1.81, "least_direct_gap_eV": 1.97, "magnetic_order": "antiferromagnetic", "net_spin_moment_μB_per_formula_unit": 0.0, "largest_atomic_spin_moment_μB": 2.18}, "measured": ["Measured at an unlisted temperature: a = 5.699 Å and c = 4.815 Å (Cussen and Battle, Chemistry of Materials 12, 831, 2000; COD 4002228). The relaxed volume is 1.7% larger. In the measured cell, the relaxed fractional coordinates put every atom within 0.01 Å of its measured place."], "notes_on_the_results": {"notes": ["Relaxed BaMnO₃: space group P6_3/mmc, 10 atoms in the primitive cell, 13.77 Å³ per atom, 5.79 g/cm³", "The crystal began in space group P6_3mc with 10 atoms in the primitive cell, and ended within 0.03 Å of this higher symmetry.", "Neighbours: Ba has 12 O (6 at 2.87 and 6 at 3.02 Å) [BaO₁₂ anticuboctahedron]. Mn has 6 O at 1.92 Å and 2 Mn at 2.41 Å [MnO₆ octahedron, angles 85 to 95°]. O has 2 Mn at 1.92 Å (78° apart) and 4 Ba (2 at 2.87 and 2 at 3.02 Å). The shortest Ba–Mn distance is 3.53 Å.", "DFT ends in this structure both from the starting structure and from a learned potential's guess.", "Formation energy: −2.532 eV per atom, from bcc Ba (space group Im-3m), antiferromagnetic γ-Mn (space group I4/mmm, not its usual form) and O₂ molecules.", "Magnetism: antiferromagnetic, with no net moment. Spins are opposed in all of the Mn–Mn pairs at 2.41 Å. The spins form alternating (102) layers, 2.2 Å apart. The moments within atomic spheres, whose radii are about 0.4 of each atom's shortest bond and so grow with it, are Mn ±2.18 μB.", "This is the lowest state found from 12 collinear starts. On the structure relaxed from parallel spins, rougher runs with fewer k-points give the states these energies in meV per Mn, by the share of Mn–Mn pairs that are opposed: this order (all at 2.47 Å and 2/3 at 5.73 Å), −223; all at 2.47 Å and none at 5.73 Å, −221; half at 2.47 Å and 2/3 at 5.73 Å, −121; half at 2.47 Å and none at 5.73 Å, −119; parallel, 0. With each relaxed and with the full k-points, this state lies 245 meV per Mn below parallel spins. The list leaves out further states, from −3.7 up.", "Band gap (rVV10): 1.81 eV, indirect. The least direct gap is 1.97 eV. That is in the zone of the magnetic cell, which is twice as large as the crystal's primitive cell and folds its bands."]}, "run_times": {"this_calculation": ["The learned potential PET-OMat, first guess at the structure, which DFT may not use (10 atoms): 10 s on 4 vCPUs (Intel Xeon).", "VASP, rVV10 single point, 12 runs (10 atoms): from 29 s (80 k-points, light settings) to 1.8 min (6×6×6 k-mesh, spin-polarised) on 16 vCPUs, summing to 13 min.", "VASP, rVV10 single point, 7 runs (20 atoms, spin-polarised, light settings): from 94 s (48 k-points) to 3.8 min (108 k-points) on 32 vCPUs, summing to 18 min.", "The learned potential PET-OMat, finite-difference Hessian to precondition DFT's relaxation, 9 runs: from 8 s (10 atoms) to 10 s (20 atoms) on 4 vCPUs (Intel Xeon), summing to 78 s.", "VASP, rVV10 relaxation, 6 runs (10 atoms, spin-polarised): from 3.2 min (80 k-points, 3 steps) to 4.6 min (162 k-points, 3 steps) on 16 vCPUs, summing to 24 min.", "VASP, rVV10 relaxation, 3 runs (20 atoms, spin-polarised): from 9.7 min (72 k-points, 3 steps) to 13 min (18 k-points, 6 steps) on 32 vCPUs (Intel Xeon), summing to 32 min.", "VASP, rVV10 single point with band energies (20 atoms, 72 k-points, bands at 101 k-points, spin-polarised): 14 min on 32 vCPUs (Intel Xeon).", "Together these used 44 vCPU-hours."]}}